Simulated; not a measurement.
{"formula": "BaVO2(AsO4)", "space_group": "P2_1/c", "property": "Seebeck coefficient against doping and temperature", "of": {"carriers": "electrons"}, "method": {"name": "Boltzmann equation at a constant relaxation time, on HSE06's bands with spin–orbit coupling, as our own script fitted them to its levels and r²SCAN's", "program": "The DFT code and BoltzTraP2 26.3.1", "known_error": "In our only tests with gaps over 1 eV in r²SCAN, on three oxides and TiCoSb, whose gaps reach 2.2 eV, it fell short of all 14 measured coefficients, typically by a third. Our checks add no k-points between the lines that a note describes, so a value can occasionally be off by several times what they show, above all where many bands cross near an edge, as in a supercell."}, "notes": ["Each mass is that of one parabolic band with as many electrons and the same conductivity or Seebeck coefficient.", "The values without an axis are for grains of all orientations side by side. In so low a symmetry the axes are the conductivity's principal ones, which are found anew at each doping and temperature.", "While one sign of carrier conducts, the coefficient depends on how the relaxation time changes with energy, and not on its length. The second set of values has scattering in proportion to the density of states, which in doped crystals missed measurements by more, nearly always falling short, and sometimes had the wrong sign.", "The highest power factor is sought among the dopings of 10¹⁷ to 10²¹ per cm³ that give the coefficient the carriers' own sign, and leave the Fermi level within 0.5 eV of the gap.", "Doping only moves the Fermi level in the static crystal's bands, which is crude at 10²¹ per cm³. Phonon drag and polarons are left out, and whether the crystal can be so doped or so heated isn't calculated.", "The remaining notes are on the crystal's structure and ground state.", "In our tests on thirteen oxides of pentavalent V, the gap in r²SCAN was from 13% narrower than the measured one to 30% wider, and more often wider."], "caution": "Some of these results are doubtful; see the notes after them.", "structure": {"cell": {"a": 5.743, "b": 10.223, "c": 8.913, "beta": 90.78}, "sites": [["Ba", "4e", 0.1443, 0.1947, 0.0869], ["V", "4e", 0.3465, 0.5908, 0.0862], ["As", "4e", 0.3461, 0.6148, 0.7198], ["O", "4e", 0.1037, 0.6381, 0.1602], ["O", "4e", 0.1063, 0.5786, 0.6229], ["O", "4e", 0.2857, 0.6761, 0.8941], ["O", "4e", 0.3092, 0.0621, 0.5225], ["O", "4e", 0.4759, 0.2273, 0.8586], ["O", "4e", 0.4876, 0.0326, 0.2345]], "relaxed_in": "r²SCAN", "starting_structure": "a calculated one from the Materials Project"}, "values": {"net_doping_per_cm3": [1e+18, 1e+19, 1e+20, 1e+21], "seebeck_coefficient_microvolt_per_K": {"300 K": [-748, -550, -351, -147], "600 K": [-770, -572, -373, -167], "900 K": [-785, -586, -387, -183]}, "seebeck_coefficient_with_scattering_by_density_of_states_microvolt_per_K": {"300 K": [-732, -534, -335, -132], "600 K": [-767, -568, -369, -166], "900 K": [-784, -586, -387, -183]}, "seebeck_coefficient_by_axis_microvolt_per_K": {"best conducting": {"300 K": [-730, -532, -333, null], "600 K": [null, null, -382, -176], "900 K": [-790, -591, -392, -187]}, "second": {"300 K": [null, null, null, null], "600 K": [-761, -563, -364, -159], "900 K": [-778, -580, -381, -176]}, "third": {"300 K": [-751, -552, -353, -145], "600 K": [-767, -569, -370, -162], "900 K": [-786, -587, -388, -185]}}, "conductivity_over_relaxation_time_1e18_per_ohm_m_s": {"300 K": [0.0024, 0.024, 0.24, 2.1], "600 K": [0.0014, 0.014, 0.14, 1.2], "900 K": [0.00095, 0.0095, 0.094, 0.83]}, "conductivity_over_relaxation_time_by_axis_1e18_per_ohm_m_s": {"best conducting": {"300 K": [0.0031, 0.031, 0.3, 2.6], "600 K": [null, null, 0.18, 1.6], "900 K": [0.0013, 0.013, 0.13, 1.1]}, "second": {"300 K": [null, null, null, 2.5], "600 K": [0.0016, 0.016, 0.16, 1.4], "900 K": [0.0011, 0.011, 0.1, 0.92]}, "third": {"300 K": [0.0013, 0.013, 0.13, 1.2], "600 K": [0.00078, 0.0078, 0.077, 0.67], "900 K": [0.00052, 0.0052, 0.051, 0.45]}}, "fermi_level_above_the_conduction_band_bottom_eV": {"300 K": [-0.18, -0.12, -0.06, 0.01], "600 K": [-0.41, -0.29, -0.17, -0.04], "900 K": [-0.64, -0.46, -0.28, -0.09]}, "conductivity_mass_in_electron_masses": {"300 K": [12, 12, 12, 13], "600 K": [20, 20, 20, 23], "900 K": [30, 30, 30, 34]}, "seebeck_mass_in_electron_masses": {"300 K": [7.2, 7.2, 7.1, 5.9], "600 K": [4.3, 4.3, 4.2, 3.6], "900 K": [3.2, 3.2, 3.1, 2.8]}, "highest_power_factor_over_relaxation_time_1e10_W_per_m_K2_s": {"300 K": 5.0, "600 K": 3.6, "900 K": 2.8}, "doping_at_that_power_factor_per_cm3": {"300 K": 6e+20, "600 K": 7e+20, "900 K": 8e+20}, "seebeck_coefficient_at_that_power_factor_microvolt_per_K": {"300 K": -192, "600 K": -203, "900 K": -204}, "gap_of_these_bands_eV": 4.28}, "ground_state": {"method": "r²SCAN", "program": "dft", "energy_above_hull_meV_per_atom": 0, "magnetic_order": "none"}, "notes_on_the_results": {"notes": ["The electrons are so heavy that they may hop rather than move in bands, which the calculation assumes.", "The bands are r²SCAN's, corrected by a fit to HSE06's own levels at 36 k-points. Near the edges the fit misses a point that is left out of it by about 6 meV, on average.", "The bands have a gap of 4.28 eV, against a gap of 3.04 eV in r²SCAN with spin–orbit coupling.", "Within 0.3 eV of their bottom, the conduction bands have minima at the zone-boundary point k = (0.5, 0, 0) (one valley), at the zone-boundary point k = (0.5, 0.5, 0) (one valley, 0.03 eV higher), at the zone-boundary point k = (0.5, 0, 0) (one valley, 0.20 eV higher) and at the zone-boundary point k = (0.5, 0.5, −0.5) (one valley, 0.23 eV higher). Here k is in the reciprocal axes of the conventional cell. Valleys with a barrier of under 15 meV between them count as one. Where two bands cross, the interpolation can make the crossing look like a valley.", "The sums count the calculated bands' states within 1.2 eV of the band edges, with BoltzTraP2's limit on the Fermi function's argument (fd._FD_XMAX) set to 60. For the second set, our script finds the mean squared velocity at each energy in bins of 0.005 meV, on up to eight randomly shifted k-meshes.", "BoltzTraP2 interpolated the bands from 266 k-points that symmetry leaves distinct, and misses further points near the edges by about 1 meV. The crystal's lattice planes lie up to 10.2 Å apart, so each k-point near a band edge was put on a line of 12 across the zone, at right angles to those planes. As a check, the sums were repeated with lines of half as many, and with a Fourier series that is smoother from one line to the next, each time with other random shifts. That changes the given tables of Seebeck coefficients and conductivities by 5% or less, with a coefficient's size taken as at least 86 μV/K and at most 500. Any that it changes by over 5%, or doesn't give, is null, as is an axis's coefficient wherever its conductivity is. So is any mass or power factor that rests on one, or itself changes by over 10%, or whose best doping isn't settled."]}, "run_times": {"this_property": ["r²SCAN+SOC single point with band energies, 5 runs (36 atoms, 24 k-points): from 30 s (bands at 6 k-points) to 67 s (bands at 34 k-points) on 16 vCPUs (AMD EPYC), summing to 4.1 min.", "Gaussian-process model of a hybrid's correction to the bands, 3 runs: 1 to 3 s each on 4 vCPUs (Intel Xeon), summing to 6 s.", "HSE06+SOC single point with band energies, 5 runs (36 atoms, 12 k-points, bands at 6 k-points, light settings): 5.8 to 7.2 min each on 8 vCPUs (AMD EPYC), summing to 32 min.", "r²SCAN+SOC single point with band energies, 4 runs (36 atoms, 24 k-points): from 81 s to 4.0 min (both of those: bands at 48 k-points) on 16 vCPUs (Intel Xeon), summing to 9.9 min.", "BoltzTraP2, band interpolation and Boltzmann transport, 3 runs (36 atoms, 34 bands): from 28 s (136 irreducible k-points) to 29 s (266 irreducible k-points) on 4 vCPUs (AMD EPYC), summing to 86 s.", "BoltzTraP2, band interpolation and search for valleys (36 atoms, 34 bands, 78 irreducible k-points): 2 s on 4 vCPUs (AMD EPYC).", "Together these used 8.2 vCPU-hours."]}}